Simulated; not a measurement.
{"subject": "A step of wet etching: the Si–O bond of SiF₃–OSiH₃, attacked in water by HF₂⁻, with 6 further water molecules", "context": "The cluster is a free molecule that stands for one site of SiO₂, with no lattice to hold it. The etchant is met in buffered and dilute HF. Clusters and etchants are crossed systematically, so this needn't be a workable etch, and one step's rate isn't a film's etch rate.", "cluster_smiles": "F[Si:1](F)(F)[O:2][SiH3]", "etchant_smiles": "[F-:3].F", "numbered_atoms": "1 is the centre, 2 leaves it, and 3 or an atom like it attacks. Protons on N, O, S and halogens are free to move, so the names are of the starting forms.", "total_charge": -1, "method": {"search": "A learned potential (OrbMol-v2), with a correction for the solvent that we fitted to DFT, searched at random for the complexes, intermediates and saddles, with protons passing directly or by way of the other molecules. It kept only paths on which the named etchant breaks the named bond, though a water may bind the centre too, and which leave the cluster's other bonds whole. So an attack by another of the molecules, on another bond or on a capping group may be faster. Most of that search ran on a quicker network that we taught to copy the potential, which then refined the lowest. All structures are closed shells, so no path by way of radicals, or of the solid's own electrons and holes, was searched.", "structures_and_vibrations": "B3LYP-D4 in PySCF, in a C-PCM continuum of water with SMD's radii (but at least 2 Å for metals), then converged the lowest candidates, followed each saddle downhill to both its ends by relaxations in short steps, and gave the vibrations, by differences of its forces. Its basis is def2-SVP on H to F, and def2-TZVP on heavier atoms without the main groups' f functions, with diffuse functions on N, chalcogens and halogens. Every structure, vibration and energy here is from DFT or beyond. ", "energies": "Final energies are single points by PySCF, in the def2-TZVPD basis with density fitting, in SMD's continuum of water at 25 °C, with SMD18's radii for Br and I and at least 2 Å for each metal. Elements past Kr have def2's scalar-relativistic core potentials, and there is no other relativity, no spin–orbit coupling and no counterpoise correction. The second continuum is C-PCM, with 1.2 times the van der Waals radii (1.32 Å for H, and at least 2.4 Å for metals) and no surface tensions. The values in a vacuum are on the same structures. There most ions with two or more negative charges don't bind their last electrons, which only the basis holds in. CCSD(T) is a composite estimate of its basis limit in a vacuum, with ωB97M-V's solvation energy added: Hartree–Fock in quadruple zeta, MP2's correlation extrapolated from triple and quadruple zeta (both by PySCF), and Psi4's DLPNO-CCSD(T) less its local MP2 in triple zeta, with its normal cut-offs, but for a tight one on pairs and looser ones on triples. The bases are jun-cc-pV(n+d)Z for H, B to F and Al to Cl, cc-pwCVnZ for the d block, and aug-cc-pwCVnZ less its highest diffuse shell for the heavier p block, with core potentials from Cu on. The d block's outer cores and the heavier p block's d shells are correlated, and other cores are frozen. On 14 small reactions of ours, the local approximation was 0.014 eV (0.6% of their mean size) from canonical CCSD(T) on average, and at most 0.04 eV (3%), and bound every complex a little too weakly.", "charges_and_bond_orders": "Charges, Wiberg's bond orders (both in intrinsic atomic orbitals) and frontier levels are ωB97M-V's in SMD. Atoms are numbered by their lines in that point's own structure, and angles are in degrees.", "free_energies": "A free energy adds to each method's energy the zero-point and thermal terms of a rigid rotor and harmonic oscillator, with Grimme's free-rotor entropy for soft modes, at 1 mol/L. Each state is the lowest arrangement that was found for it, with no symmetry number or entropy of conformers, so values are for one bond. Changes of conformer and of hydrogen bonds, the moves of protons away from an intermediate's centre or within the reactants' and products' complexes, and a metal's uptake of water are all taken to be fast.", "barriers_and_rates": "The barrier is the largest rise in free energy along the path, from the separate reactants, their complex, or any intermediate that is reached before that rise's top. B3LYP-D4, with estimated thermal terms, judges which minima off the path are so reached. But where such a minimum seemed deep enough to raise the barrier, and its way in lay within about 30 kJ/mol of that top, ωB97M-V at 25 °C settles it for all methods. Every method's barrier is along the path that is lowest by ωB97M-V, which needn't be its own lowest. Rates are Eyring's, with no tunnelling or recrossing. The continuum is that of pure water at 25 °C at every temperature, which is a rough stand-in for a hot or concentrated bath, and its own entropy is counted in the energy. Bringing molecules together costs a gas's entropy here, so a barrier from the separate reactants probably grows too fast with temperature, by roughly 15 kJ/mol in 100 K, and these rates give no reliable activation energy."}, "known_errors": "These calculations missed their check against measurements, in every method. On 31 measured rates of molecules in water, ωB97M-V's barriers are 13 kJ/mol (17%) off on average, which is over a hundredfold in rate. It orders 49 of 53 clearly different pairs of molecules' rates rightly, but its differences are about as far off as the measured ones are large. Against 19 etch rates of Si, Ge and their compounds, each taken as one site's barrier, it's 27 kJ/mol (30%) off, and orders only 16 of 21 clear pairs rightly, so it doesn't predict selectivities. Its 22 activation energies are 30 kJ/mol (51%) too low on average. No molecule tested an oxidation, fluoride's attack on Si, or any bond of Si or Ge but Si–O, and nothing tested HfO₂, ZrO₂, a low-k film or any III–V compound but AlN. For Si–O bonds, ωB97M-V's barriers are 13 kJ/mol (19%) too high on average for four methylsiloxanes with H₃O⁺ and OH⁻, but 30 (30%) too low against six etch rates of silica. In our own tests, three new searches in place of the one, with an earlier and less thorough way of following them up, moved 102 barriers by 4 kJ/mol (6%) on average, 13 of them by over 10, and by at most 26. Converging and vibrating the structures again in a triple-zeta basis on every atom moved 21 smaller cases' barriers by 1.2 kJ/mol (1.4%) on average, and by at most 4. The forces leave out the grid's response. Adding it, on a finer grid, moved 34 structures' free energies by 0.3 kJ/mol on average (0.4% of a typical barrier), and by at most 3.", "separate_reactants": {"about": "The zero of every level is the cluster alone at 1 mol/L, and the etchant together with its waters at 1 mol/L, each in the continuum.", "cluster": {"centre": "Si2", "centre's_charge": 2.16, "centre's_neighbours": [{"atoms": "Si2–O5", "group": "O(Si), which leaves", "length_ang": 1.569, "bond_order": 0.81, "charge": -1.02, "hydrogen_bonds_accepted": 0}, {"atoms": "Si2–F1", "group": "F", "length_ang": 1.585, "bond_order": 0.66, "charge": -0.57, "hydrogen_bonds_accepted": 0, "angle_from_the_leaving_atom": 112}, {"atoms": "Si2–F3", "group": "F", "length_ang": 1.586, "bond_order": 0.66, "charge": -0.57, "hydrogen_bonds_accepted": 0, "angle_from_the_leaving_atom": 112}, {"atoms": "Si2–F4", "group": "F", "length_ang": 1.586, "bond_order": 0.66, "charge": -0.57, "hydrogen_bonds_accepted": 0, "angle_from_the_leaving_atom": 112}], "highest_filled_eV": -11.712, "lowest_empty_eV": 0.612}, "etchant_with_its_waters": {"molecules": "HF₂⁻ + 6 H₂O", "highest_filled_eV": -11.17}}, "mechanism": "associative: the centre takes a new group, and the bond breaks afterwards", "lowest_path_found": [{"point": "the reactants' complex", "molecules": "Si₂H₃OF₃ + HF₂⁻ + 6 H₂O", "free_energy_at_25_C_kJ_per_mol": {"ωB97M-V": 21.8, "PBE0-D3(BJ)": 28.8, "r²SCAN-D4": 21.9, "LC-ωPBE-D3(BJ)": 25.4, "ωB97M-V in C-PCM": 28.8}, "energy_without_thermal_terms_by_ωB97M-V_kJ_per_mol": -23.9, "centre": "Si2", "centre's_charge": 2.1, "centre's_neighbours": [{"atoms": "Si2–O5", "group": "O(Si), which leaves", "length_ang": 1.583, "bond_order": 0.8, "charge": -1.01, "hydrogen_bonds_accepted": 0}, {"atoms": "Si2–F1", "group": "F", "length_ang": 1.582, "bond_order": 0.66, "charge": -0.56, "hydrogen_bonds_accepted": 0, "angle_from_the_leaving_atom": 115}, {"atoms": "Si2–F3", "group": "F", "length_ang": 1.597, "bond_order": 0.64, "charge": -0.58, "hydrogen_bonds_accepted": 0, "angle_from_the_leaving_atom": 107}, {"atoms": "Si2–F4", "group": "F", "length_ang": 1.586, "bond_order": 0.66, "charge": -0.56, "hydrogen_bonds_accepted": 0, "angle_from_the_leaving_atom": 115}]}, {"point": "saddle 1", "what": "Between the two ends of its descents, Si2–F8 forms and H18 moves from F8 to F7.", "unstable_mode_per_cm": "74i", "that_mode_mostly_changes": ["Si2–F8"], "free_energy_at_25_C_kJ_per_mol": {"ωB97M-V": 29.4, "PBE0-D3(BJ)": 36.3, "r²SCAN-D4": 31.5, "LC-ωPBE-D3(BJ)": 31.8, "ωB97M-V in C-PCM": 35.3}, "energy_without_thermal_terms_by_ωB97M-V_kJ_per_mol": -18.6, "centre": "Si2", "centre's_charge": 2.09, "centre's_neighbours": [{"atoms": "Si2–O5", "group": "O(Si), which leaves", "length_ang": 1.599, "bond_order": 0.77, "charge": -1.01, "hydrogen_bonds_accepted": 1}, {"atoms": "Si2–F1", "group": "F", "length_ang": 1.59, "bond_order": 0.65, "charge": -0.57, "hydrogen_bonds_accepted": 0, "angle_from_the_leaving_atom": 117}, {"atoms": "Si2–F3", "group": "F", "length_ang": 1.609, "bond_order": 0.62, "charge": -0.59, "hydrogen_bonds_accepted": 0, "angle_from_the_leaving_atom": 103}, {"atoms": "Si2–F4", "group": "F", "length_ang": 1.588, "bond_order": 0.65, "charge": -0.56, "hydrogen_bonds_accepted": 0, "angle_from_the_leaving_atom": 118}, {"atoms": "Si2–F8", "group": "F", "length_ang": 2.398, "bond_order": 0.14, "charge": -0.6, "hydrogen_bonds_accepted": 1, "angle_from_the_leaving_atom": 79}], "other_changing_bonds": [{"atoms": "F7–H18", "length_ang": 1.122, "bond_order": 0.43}, {"atoms": "F8–H18", "length_ang": 1.162, "bond_order": 0.39}]}, {"point": "intermediate 1", "what": "an adduct", "molecules": "Si₂H₃OF₄⁻ + HF + 6 H₂O", "free_energy_at_25_C_kJ_per_mol": {"ωB97M-V": -22.9, "PBE0-D3(BJ)": -17.6, "r²SCAN-D4": -22.4, "LC-ωPBE-D3(BJ)": -23.0, "ωB97M-V in C-PCM": -17.4}, "energy_without_thermal_terms_by_ωB97M-V_kJ_per_mol": -75.2, "centre": "Si2", "centre's_charge": 2.04, "centre's_neighbours": [{"atoms": "Si2–O5", "group": "O(Si), which leaves", "length_ang": 1.636, "bond_order": 0.71, "charge": -1.02, "hydrogen_bonds_accepted": 0}, {"atoms": "Si2–F1", "group": "F", "length_ang": 1.717, "bond_order": 0.49, "charge": -0.6, "hydrogen_bonds_accepted": 2, "angle_from_the_leaving_atom": 91}, {"atoms": "Si2–F3", "group": "F", "length_ang": 1.629, "bond_order": 0.61, "charge": -0.6, "hydrogen_bonds_accepted": 0, "angle_from_the_leaving_atom": 120}, {"atoms": "Si2–F4", "group": "F", "length_ang": 1.714, "bond_order": 0.5, "charge": -0.61, "hydrogen_bonds_accepted": 1, "angle_from_the_leaving_atom": 93}, {"atoms": "Si2–F7", "group": "F", "length_ang": 1.629, "bond_order": 0.6, "charge": -0.59, "hydrogen_bonds_accepted": 0, "angle_from_the_leaving_atom": 121}]}, {"point": "saddle 2", "what": "Between the two ends of its descents, Si2–F7 forms and H19 moves from F7 to O9.", "unstable_mode_per_cm": "76i", "that_mode_mostly_changes": ["Si2–F7"], "free_energy_at_25_C_kJ_per_mol": {"ωB97M-V": -4.4, "PBE0-D3(BJ)": 3.1, "r²SCAN-D4": -6.3, "LC-ωPBE-D3(BJ)": -2.8, "ωB97M-V in C-PCM": 1.9}, "energy_without_thermal_terms_by_ωB97M-V_kJ_per_mol": -56.7, "centre": "Si2", "centre's_charge": 2.02, "centre's_neighbours": [{"atoms": "Si2–O5", "group": "O(Si), which leaves", "length_ang": 1.682, "bond_order": 0.64, "charge": -1.01, "hydrogen_bonds_accepted": 1}, {"atoms": "Si2–F1", "group": "F", "length_ang": 1.688, "bond_order": 0.53, "charge": -0.62, "hydrogen_bonds_accepted": 0, "angle_from_the_leaving_atom": 90}, {"atoms": "Si2–F3", "group": "F", "length_ang": 1.65, "bond_order": 0.58, "charge": -0.61, "hydrogen_bonds_accepted": 0, "angle_from_the_leaving_atom": 149}, {"atoms": "Si2–F4", "group": "F", "length_ang": 1.633, "bond_order": 0.58, "charge": -0.61, "hydrogen_bonds_accepted": 0, "angle_from_the_leaving_atom": 107}, {"atoms": "Si2–F7", "group": "FH", "length_ang": 2.758, "bond_order": 0.07, "charge": -0.58, "hydrogen_bonds_accepted": 1, "angle_from_the_leaving_atom": 76}, {"atoms": "Si2–F8", "group": "F", "length_ang": 1.693, "bond_order": 0.51, "charge": -0.61, "hydrogen_bonds_accepted": 1, "angle_from_the_leaving_atom": 89}], "other_changing_bonds": [{"atoms": "F7–H19", "length_ang": 1.11, "bond_order": 0.44}, {"atoms": "O9–H19", "length_ang": 1.244, "bond_order": 0.39}]}, {"point": "intermediate 2", "what": "an adduct", "molecules": "Si₂H₃OF₅²⁻ + H₃O⁺ + 5 H₂O", "free_energy_at_25_C_kJ_per_mol": {"ωB97M-V": -34.6, "PBE0-D3(BJ)": -25.7, "r²SCAN-D4": -37.0, "LC-ωPBE-D3(BJ)": -33.7, "ωB97M-V in C-PCM": -25.6}, "energy_without_thermal_terms_by_ωB97M-V_kJ_per_mol": -104.5, "centre": "Si2", "centre's_charge": 1.98, "centre's_neighbours": [{"atoms": "Si2–O5", "group": "O(Si), which leaves", "length_ang": 1.782, "bond_order": 0.5, "charge": -0.99, "hydrogen_bonds_accepted": 1}, {"atoms": "Si2–F1", "group": "F", "length_ang": 1.708, "bond_order": 0.49, "charge": -0.64, "hydrogen_bonds_accepted": 0, "angle_from_the_leaving_atom": 90}, {"atoms": "Si2–F3", "group": "F", "length_ang": 1.699, "bond_order": 0.51, "charge": -0.65, "hydrogen_bonds_accepted": 0, "angle_from_the_leaving_atom": 91}, {"atoms": "Si2–F4", "group": "F", "length_ang": 1.7, "bond_order": 0.52, "charge": -0.65, "hydrogen_bonds_accepted": 0, "angle_from_the_leaving_atom": 178}, {"atoms": "Si2–F7", "group": "F", "length_ang": 1.734, "bond_order": 0.47, "charge": -0.62, "hydrogen_bonds_accepted": 1, "angle_from_the_leaving_atom": 90}, {"atoms": "Si2–F8", "group": "F", "length_ang": 1.72, "bond_order": 0.47, "charge": -0.62, "hydrogen_bonds_accepted": 1, "angle_from_the_leaving_atom": 89}]}, {"point": "saddle 3", "what": "Between the two ends of its descents, H26 moves from O12 to O5.", "unstable_mode_per_cm": "310i", "that_mode_mostly_changes": ["O12–H26", "O5–H26"], "free_energy_at_25_C_kJ_per_mol": {"ωB97M-V": -41.2, "PBE0-D3(BJ)": -29.4, "r²SCAN-D4": -42.5, "LC-ωPBE-D3(BJ)": -37.8, "ωB97M-V in C-PCM": -34.0}, "energy_without_thermal_terms_by_ωB97M-V_kJ_per_mol": -103.2, "note": "By ωB97M-V, with the thermal terms, it lies under a neighbouring minimum, and so is no barrier from that side.", "centre": "Si2", "centre's_charge": 2.0, "centre's_neighbours": [{"atoms": "Si2–O5", "group": "OH(Si), which leaves", "length_ang": 1.848, "bond_order": 0.43, "charge": -0.89, "hydrogen_bonds_accepted": 0}, {"atoms": "Si2–F1", "group": "F", "length_ang": 1.681, "bond_order": 0.54, "charge": -0.64, "hydrogen_bonds_accepted": 0, "angle_from_the_leaving_atom": 179}, {"atoms": "Si2–F3", "group": "F", "length_ang": 1.692, "bond_order": 0.51, "charge": -0.63, "hydrogen_bonds_accepted": 0, "angle_from_the_leaving_atom": 87}, {"atoms": "Si2–F4", "group": "F", "length_ang": 1.685, "bond_order": 0.52, "charge": -0.65, "hydrogen_bonds_accepted": 0, "angle_from_the_leaving_atom": 89}, {"atoms": "Si2–F7", "group": "F", "length_ang": 1.721, "bond_order": 0.47, "charge": -0.59, "hydrogen_bonds_accepted": 2, "angle_from_the_leaving_atom": 88}, {"atoms": "Si2–F8", "group": "F", "length_ang": 1.714, "bond_order": 0.48, "charge": -0.62, "hydrogen_bonds_accepted": 1, "angle_from_the_leaving_atom": 88}], "other_changing_bonds": [{"atoms": "O5–H26", "length_ang": 1.146, "bond_order": 0.47}, {"atoms": "O12–H26", "length_ang": 1.282, "bond_order": 0.35}]}, {"point": "intermediate 3", "what": "an adduct", "molecules": "Si₂H₄OF₅⁻ + 6 H₂O", "free_energy_at_25_C_kJ_per_mol": {"ωB97M-V": -43.5, "PBE0-D3(BJ)": -30.9, "r²SCAN-D4": -41.3, "LC-ωPBE-D3(BJ)": -39.0, "ωB97M-V in C-PCM": -37.4}, "energy_without_thermal_terms_by_ωB97M-V_kJ_per_mol": -106.0, "centre": "Si2", "centre's_charge": 2.0, "centre's_neighbours": [{"atoms": "Si2–O5", "group": "OH(Si), which leaves", "length_ang": 1.87, "bond_order": 0.41, "charge": -0.86, "hydrogen_bonds_accepted": 0}, {"atoms": "Si2–F1", "group": "F", "length_ang": 1.675, "bond_order": 0.54, "charge": -0.64, "hydrogen_bonds_accepted": 0, "angle_from_the_leaving_atom": 178}, {"atoms": "Si2–F3", "group": "F", "length_ang": 1.695, "bond_order": 0.5, "charge": -0.61, "hydrogen_bonds_accepted": 1, "angle_from_the_leaving_atom": 88}, {"atoms": "Si2–F4", "group": "F", "length_ang": 1.69, "bond_order": 0.5, "charge": -0.63, "hydrogen_bonds_accepted": 0, "angle_from_the_leaving_atom": 86}, {"atoms": "Si2–F7", "group": "F", "length_ang": 1.732, "bond_order": 0.46, "charge": -0.59, "hydrogen_bonds_accepted": 2, "angle_from_the_leaving_atom": 88}, {"atoms": "Si2–F8", "group": "F", "length_ang": 1.682, "bond_order": 0.53, "charge": -0.64, "hydrogen_bonds_accepted": 0, "angle_from_the_leaving_atom": 89}]}, {"point": "saddle 4", "what": "Between the two ends of its descents, Si2–O5 breaks.", "unstable_mode_per_cm": "31i", "that_mode_mostly_changes": ["Si2–O5"], "free_energy_at_25_C_kJ_per_mol": {"ωB97M-V": -19.2, "PBE0-D3(BJ)": -10.5, "r²SCAN-D4": -17.2, "LC-ωPBE-D3(BJ)": -11.3, "ωB97M-V in C-PCM": -16.6}, "energy_without_thermal_terms_by_ωB97M-V_kJ_per_mol": -80.4, "centre": "Si2", "centre's_charge": 2.09, "centre's_neighbours": [{"atoms": "Si2–O5", "group": "OH(Si), which leaves", "length_ang": 3.271, "bond_order": 0, "charge": -0.9, "hydrogen_bonds_accepted": 1}, {"atoms": "Si2–F1", "group": "F", "length_ang": 1.667, "bond_order": 0.55, "charge": -0.63, "hydrogen_bonds_accepted": 0, "angle_from_the_leaving_atom": 84}, {"atoms": "Si2–F3", "group": "F", "length_ang": 1.621, "bond_order": 0.6, "charge": -0.6, "hydrogen_bonds_accepted": 0, "angle_from_the_leaving_atom": 178}, {"atoms": "Si2–F4", "group": "F", "length_ang": 1.711, "bond_order": 0.5, "charge": -0.59, "hydrogen_bonds_accepted": 2, "angle_from_the_leaving_atom": 90}, {"atoms": "Si2–F7", "group": "F", "length_ang": 1.631, "bond_order": 0.6, "charge": -0.6, "hydrogen_bonds_accepted": 0, "angle_from_the_leaving_atom": 67}, {"atoms": "Si2–F8", "group": "F", "length_ang": 1.631, "bond_order": 0.6, "charge": -0.6, "hydrogen_bonds_accepted": 0, "angle_from_the_leaving_atom": 68}]}, {"point": "the products' complex", "molecules": "SiF₅⁻ + SiH₄O + 6 H₂O", "free_energy_at_25_C_kJ_per_mol": {"ωB97M-V": -24.0, "PBE0-D3(BJ)": -17.0, "r²SCAN-D4": -21.8, "LC-ωPBE-D3(BJ)": -17.5, "ωB97M-V in C-PCM": -21.6}, "energy_without_thermal_terms_by_ωB97M-V_kJ_per_mol": -80.7, "centre": "Si2", "centre's_charge": 2.09, "centre's_neighbours": [{"atoms": "Si2–O5", "group": "OH(Si), which leaves", "length_ang": 3.639, "bond_order": 0, "charge": -0.91, "hydrogen_bonds_accepted": 1}, {"atoms": "Si2–F1", "group": "F", "length_ang": 1.712, "bond_order": 0.5, "charge": -0.6, "hydrogen_bonds_accepted": 2}, {"atoms": "Si2–F3", "group": "F", "length_ang": 1.623, "bond_order": 0.61, "charge": -0.6, "hydrogen_bonds_accepted": 0}, {"atoms": "Si2–F4", "group": "F", "length_ang": 1.669, "bond_order": 0.55, "charge": -0.63, "hydrogen_bonds_accepted": 0}, {"atoms": "Si2–F7", "group": "F", "length_ang": 1.627, "bond_order": 0.6, "charge": -0.6, "hydrogen_bonds_accepted": 0}, {"atoms": "Si2–F8", "group": "F", "length_ang": 1.626, "bond_order": 0.6, "charge": -0.59, "hydrogen_bonds_accepted": 0}], "imaginary_modes_counted_as_real_per_cm": ["17i"]}], "barrier": {"at_25_C_kJ_per_mol": {"ωB97M-V": 29.4, "PBE0-D3(BJ)": 36.3, "r²SCAN-D4": 31.5, "LC-ωPBE-D3(BJ)": 31.8, "ωB97M-V in C-PCM": 35.3}, "range_over_the_methods_kJ_per_mol": 6.9, "that_range_as_percent_of_ωB97M-V's_barrier": 23, "by_ωB97M-V_it_runs": "from the separate reactants to saddle 1", "its_parts_by_ωB97M-V_kJ_per_mol": {"energy_in_a_vacuum": -2.2, "the_continuum": -16.3, "zero_point_energy": -1.4, "thermal_enthalpy": 4.7, "minus_T_times_entropy": 44.7}, "the_same_rise_by_the_structures'_B3LYP-D4_kJ_per_mol": 28.1}, "rates": [{"celsius": 25, "barrier_by_ωB97M-V_kJ_per_mol": 29.4, "log10_of_the_rate_per_second_with_1_mol_per_L_of_etchant": {"ωB97M-V": 7.6, "PBE0-D3(BJ)": 6.4, "r²SCAN-D4": 7.3, "LC-ωPBE-D3(BJ)": 7.2, "ωB97M-V in C-PCM": 6.6}, "log10_of_the_dilute_rate_constant_from_the_separate_reactants_by_ωB97M-V_L_per_mol_s": 7.6}, {"celsius": 80, "barrier_by_ωB97M-V_kJ_per_mol": 38.6, "log10_of_the_rate_per_second_with_1_mol_per_L_of_etchant": {"ωB97M-V": 7.2, "PBE0-D3(BJ)": 6.1, "r²SCAN-D4": 6.8, "LC-ωPBE-D3(BJ)": 6.8, "ωB97M-V in C-PCM": 6.3}}], "another_path": {"mechanism": "associative: the centre takes a new group, and the bond breaks afterwards", "points": ["the reactants' complex", {"point": "held point 1", "what": "No lower saddle was found for this part, in which Si2–O9 forms. In its place this is the structure relaxed with Si2–O9 held apart, from which DFT falls to the bonded side when it's let go.", "force_left_on_that_bond_eV_per_ang": 0.01, "free_energy_at_25_C_kJ_per_mol": {"ωB97M-V": 33.9, "PBE0-D3(BJ)": 36.1, "r²SCAN-D4": 36.6, "LC-ωPBE-D3(BJ)": 30.6, "ωB97M-V in C-PCM": 40.7}, "energy_without_thermal_terms_by_ωB97M-V_kJ_per_mol": -5.1, "centre": "Si2", "centre's_charge": 2.13, "centre's_neighbours": [{"atoms": "Si2–O5", "group": "O(Si), which leaves", "length_ang": 1.569, "bond_order": 0.81, "charge": -1.01, "hydrogen_bonds_accepted": 0}, {"atoms": "Si2–F1", "group": "F", "length_ang": 1.587, "bond_order": 0.65, "charge": -0.56, "hydrogen_bonds_accepted": 0, "angle_from_the_leaving_atom": 113}, {"atoms": "Si2–F3", "group": "F", "length_ang": 1.582, "bond_order": 0.66, "charge": -0.56, "hydrogen_bonds_accepted": 0, "angle_from_the_leaving_atom": 113}, {"atoms": "Si2–F4", "group": "F", "length_ang": 1.589, "bond_order": 0.66, "charge": -0.57, "hydrogen_bonds_accepted": 0, "angle_from_the_leaving_atom": 111}, {"atoms": "Si2–O9", "group": "OH₂", "length_ang": 3.37, "bond_order": 0, "charge": -0.81, "hydrogen_bonds_accepted": 1, "angle_from_the_leaving_atom": 75}]}, {"point": "intermediate 4", "what": "an adduct", "molecules": "Si₂H₅O₂F₃ + HF + F⁻ + 5 H₂O", "free_energy_at_25_C_kJ_per_mol": {"ωB97M-V": 4.2, "PBE0-D3(BJ)": 2.1, "r²SCAN-D4": -4.8, "LC-ωPBE-D3(BJ)": -0.1, "ωB97M-V in C-PCM": 5.7}, "energy_without_thermal_terms_by_ωB97M-V_kJ_per_mol": -49.9, "centre": "Si2", "centre's_charge": 2.02, "centre's_neighbours": [{"atoms": "Si2–O5", "group": "O(Si), which leaves", "length_ang": 1.649, "bond_order": 0.69, "charge": -1.03, "hydrogen_bonds_accepted": 0}, {"atoms": "Si2–F1", "group": "F", "length_ang": 1.684, "bond_order": 0.52, "charge": -0.65, "hydrogen_bonds_accepted": 0, "angle_from_the_leaving_atom": 92}, {"atoms": "Si2–F3", "group": "F", "length_ang": 1.702, "bond_order": 0.5, "charge": -0.64, "hydrogen_bonds_accepted": 0, "angle_from_the_leaving_atom": 93}, {"atoms": "Si2–F4", "group": "F", "length_ang": 1.637, "bond_order": 0.6, "charge": -0.6, "hydrogen_bonds_accepted": 0, "angle_from_the_leaving_atom": 118}, {"atoms": "Si2–O12", "group": "OH₂", "length_ang": 1.704, "bond_order": 0.59, "charge": -0.76, "hydrogen_bonds_accepted": 0, "angle_from_the_leaving_atom": 121}]}, {"point": "saddle 5", "what": "Between the two ends of its descents, Si2–F7 forms and H22 moves from F7 to O14.", "unstable_mode_per_cm": "54i", "that_mode_mostly_changes": ["Si2–F7"], "free_energy_at_25_C_kJ_per_mol": {"ωB97M-V": 19.6, "PBE0-D3(BJ)": 21.7, "r²SCAN-D4": 9.6, "LC-ωPBE-D3(BJ)": 18.5, "ωB97M-V in C-PCM": 21.0}, "energy_without_thermal_terms_by_ωB97M-V_kJ_per_mol": -42.9, "centre": "Si2", "centre's_charge": 2.01, "centre's_neighbours": [{"atoms": "Si2–O5", "group": "O(Si), which leaves", "length_ang": 1.66, "bond_order": 0.67, "charge": -1.03, "hydrogen_bonds_accepted": 0}, {"atoms": "Si2–F1", "group": "F", "length_ang": 1.648, "bond_order": 0.58, "charge": -0.61, "hydrogen_bonds_accepted": 0, "angle_from_the_leaving_atom": 149}, {"atoms": "Si2–F3", "group": "F", "length_ang": 1.682, "bond_order": 0.54, "charge": -0.62, "hydrogen_bonds_accepted": 0, "angle_from_the_leaving_atom": 92}, {"atoms": "Si2–F4", "group": "F", "length_ang": 1.63, "bond_order": 0.59, "charge": -0.61, "hydrogen_bonds_accepted": 0, "angle_from_the_leaving_atom": 107}, {"atoms": "Si2–F7", "group": "FH", "length_ang": 2.865, "bond_order": 0.06, "charge": -0.58, "hydrogen_bonds_accepted": 1, "angle_from_the_leaving_atom": 77}, {"atoms": "Si2–O12", "group": "OH₂", "length_ang": 1.795, "bond_order": 0.49, "charge": -0.73, "hydrogen_bonds_accepted": 0, "angle_from_the_leaving_atom": 87}], "other_changing_bonds": [{"atoms": "F7–H22", "length_ang": 1.106, "bond_order": 0.44}, {"atoms": "O14–H22", "length_ang": 1.254, "bond_order": 0.39}]}, {"point": "intermediate 5", "what": "an adduct", "molecules": "Si₂H₅O₂F₄⁻ + HF + 5 H₂O", "free_energy_at_25_C_kJ_per_mol": {"ωB97M-V": -12.4, "PBE0-D3(BJ)": -1.6, "r²SCAN-D4": -9.0, "LC-ωPBE-D3(BJ)": -12.5, "ωB97M-V in C-PCM": -5.3}, "energy_without_thermal_terms_by_ωB97M-V_kJ_per_mol": -73.1, "centre": "Si2", "centre's_charge": 1.98, "centre's_neighbours": [{"atoms": "Si2–O5", "group": "O(Si), which leaves", "length_ang": 1.784, "bond_order": 0.5, "charge": -0.97, "hydrogen_bonds_accepted": 1}, {"atoms": "Si2–F1", "group": "F", "length_ang": 1.685, "bond_order": 0.52, "charge": -0.62, "hydrogen_bonds_accepted": 0, "angle_from_the_leaving_atom": 91}, {"atoms": "Si2–F3", "group": "F", "length_ang": 1.686, "bond_order": 0.52, "charge": -0.64, "hydrogen_bonds_accepted": 0, "angle_from_the_leaving_atom": 90}, {"atoms": "Si2–F4", "group": "F", "length_ang": 1.686, "bond_order": 0.53, "charge": -0.64, "hydrogen_bonds_accepted": 0, "angle_from_the_leaving_atom": 177}, {"atoms": "Si2–F7", "group": "F", "length_ang": 1.706, "bond_order": 0.48, "charge": -0.61, "hydrogen_bonds_accepted": 1, "angle_from_the_leaving_atom": 90}, {"atoms": "Si2–O10", "group": "OH₂", "length_ang": 1.884, "bond_order": 0.4, "charge": -0.7, "hydrogen_bonds_accepted": 0, "angle_from_the_leaving_atom": 89}]}, {"point": "saddle 6", "what": "Between the two ends of its descents, Si2–O12 breaks and H30 moves from O14 to F8.", "unstable_mode_per_cm": "73i", "that_mode_mostly_changes": ["Si2–O12"], "free_energy_at_25_C_kJ_per_mol": {"ωB97M-V": -4.3, "PBE0-D3(BJ)": 4.8, "r²SCAN-D4": -5.0, "LC-ωPBE-D3(BJ)": 1.3, "ωB97M-V in C-PCM": 2.6}, "energy_without_thermal_terms_by_ωB97M-V_kJ_per_mol": -59.8, "centre": "Si2", "centre's_charge": 2.02, "centre's_neighbours": [{"atoms": "Si2–O5", "group": "O(Si), which leaves", "length_ang": 1.646, "bond_order": 0.68, "charge": -1.03, "hydrogen_bonds_accepted": 0}, {"atoms": "Si2–F1", "group": "F", "length_ang": 1.647, "bond_order": 0.58, "charge": -0.61, "hydrogen_bonds_accepted": 0, "angle_from_the_leaving_atom": 109}, {"atoms": "Si2–F3", "group": "F", "length_ang": 1.645, "bond_order": 0.58, "charge": -0.61, "hydrogen_bonds_accepted": 0, "angle_from_the_leaving_atom": 109}, {"atoms": "Si2–F4", "group": "F", "length_ang": 1.679, "bond_order": 0.54, "charge": -0.63, "hydrogen_bonds_accepted": 0, "angle_from_the_leaving_atom": 98}, {"atoms": "Si2–F7", "group": "F", "length_ang": 1.724, "bond_order": 0.48, "charge": -0.58, "hydrogen_bonds_accepted": 2, "angle_from_the_leaving_atom": 95}, {"atoms": "Si2–O12", "group": "OH₂", "length_ang": 3.009, "bond_order": 0.06, "charge": -0.82, "hydrogen_bonds_accepted": 0, "angle_from_the_leaving_atom": 179}], "other_changing_bonds": [{"atoms": "F8–H30", "length_ang": 1.11, "bond_order": 0.44}, {"atoms": "O14–H30", "length_ang": 1.247, "bond_order": 0.39}]}, "intermediate 1", "saddle 2", "intermediate 2", "saddle 3", "intermediate 3", "saddle 4", "the products' complex"], "barrier_at_25_C_kJ_per_mol": {"ωB97M-V": 33.9, "PBE0-D3(BJ)": 36.1, "r²SCAN-D4": 36.6, "LC-ωPBE-D3(BJ)": 30.6, "ωB97M-V in C-PCM": 40.7}}, "other_minima": [{"point": "intermediate 6", "what": "an adduct", "molecules": "Si₂H₄O₂F₃⁻ + HF₂⁻ + H₃O⁺ + 4 H₂O", "free_energy_at_25_C_kJ_per_mol": {"ωB97M-V": 0.1, "PBE0-D3(BJ)": -3.8, "r²SCAN-D4": -5.4, "LC-ωPBE-D3(BJ)": -6.3, "ωB97M-V in C-PCM": 7.5}, "energy_without_thermal_terms_by_ωB97M-V_kJ_per_mol": -56.3, "centre": "Si2", "centre's_charge": 1.99, "centre's_neighbours": [{"atoms": "Si2–O5", "group": "O(Si), which leaves", "length_ang": 1.659, "bond_order": 0.68, "charge": -1.03, "hydrogen_bonds_accepted": 0}, {"atoms": "Si2–F1", "group": "F", "length_ang": 1.642, "bond_order": 0.59, "charge": -0.6, "hydrogen_bonds_accepted": 0, "angle_from_the_leaving_atom": 119}, {"atoms": "Si2–F3", "group": "F", "length_ang": 1.719, "bond_order": 0.48, "charge": -0.62, "hydrogen_bonds_accepted": 1, "angle_from_the_leaving_atom": 90}, {"atoms": "Si2–F4", "group": "F", "length_ang": 1.712, "bond_order": 0.5, "charge": -0.64, "hydrogen_bonds_accepted": 0, "angle_from_the_leaving_atom": 92}, {"atoms": "Si2–O14", "group": "OH", "length_ang": 1.671, "bond_order": 0.69, "charge": -0.88, "hydrogen_bonds_accepted": 1, "angle_from_the_leaving_atom": 120}], "imaginary_modes_counted_as_real_per_cm": ["9i"]}], "net_reaction": {"about": "That bond's reaction with the neutral reagent, between separate molecules in the continuum with no explicit water, each at 1 mol/L but for water, which is pure. Against eight measured equilibria, ωB97M-V's net reactions are 28 kJ/mol (109%) too favourable for the four in which HF replaces a borate's OH, and 6 (47%) off on average for the rest. Against the NBS tables (Wagman et al., J. Phys. Chem. Ref. Data 11, Suppl. 2, 1982), ωB97M-V in SMD hydrates a lone HF 14 kJ/mol (43%) too weakly, and a water 4 kJ/mol (16%) too strongly, which by itself makes the side with HF too high.", "smiles": "F + F[Si](F)(F)O[SiH3] >> F[Si](F)(F)F + O[SiH3]", "free_energy_at_25_C_kJ_per_mol": {"ωB97M-V": -10.3, "PBE0-D3(BJ)": -9.0, "r²SCAN-D4": -14.7, "LC-ωPBE-D3(BJ)": -5.9, "CCSD(T)": -10.4, "ωB97M-V in C-PCM": -7.1}, "energy_without_thermal_terms_by_ωB97M-V_kJ_per_mol": -5.2}, "other_saddles_or_held_points": {"about": "These are the structures' own B3LYP-D4 energies, with no thermal terms, above the reactants' complex. None is on the paths above.", "list": [{"between": ["intermediate 5", "an adduct"], "is_a_saddle": true, "energy_kJ_per_mol": -30.1, "changing_bonds_ang": ["O–H 1.25", "O–H 1.16"]}, {"between": ["intermediate 6", "intermediate 4"], "is_a_saddle": true, "energy_kJ_per_mol": -25.1, "changing_bonds_ang": ["O–H 1.32", "O–H 1.11"]}, {"between": ["the products' complex", "an adduct"], "is_a_saddle": true, "energy_kJ_per_mol": -22.7, "changing_bonds_ang": ["Si–O 2.80", "O–H 1.48", "O–H 1.04"]}, {"between": ["the products' complex", "an adduct"], "is_a_saddle": true, "energy_kJ_per_mol": -18.1, "changing_bonds_ang": ["Si–O 2.56", "O–H 1.03", "F–H 1.46"]}, {"between": ["the products' complex", "intermediate 5"], "is_a_saddle": true, "energy_kJ_per_mol": -12.8, "changing_bonds_ang": ["Si–O 2.75", "F–H 1.27", "O–H 1.10"]}]}, "starts_in_the_search": 8016, "series": ["Si–OSiH₃, with OH or F on the centre, in which what changes is the number of F groups on the centre", "Si–OSiH₃, with F or OSiH₃ on the centre, in which what changes is the number of OSiH₃ groups on the centre", "SiF₃ bound to another Si through O, in which what changes is the group that leaves", "Si–OSiH₃, with F or CH₃ on the centre, in which what changes is the number of CH₃ groups on the centre", "SiF₃ bound to SiH₃ through a bridge, in which what changes is the bridge", "SiF₃–OSiH₃ with each etchant"], "structures_ang": {"the separate cluster": ["F -0.840 -1.371 2.127", "Si -1.008 -0.107 1.184", "F -0.867 1.173 2.108", "F -2.503 -0.129 0.655", "O 0.038 -0.112 0.014", "Si 1.081 0.096 -1.262", "H 1.416 1.532 -1.351", "H 0.395 -0.367 -2.486", "H 2.287 -0.714 -0.989"], "the reactants' complex": ["F 0.344 -0.418 0.815", "Si -0.488 -0.117 2.128", "F 0.569 -0.358 3.300", "F -0.823 1.429 2.240", "O -1.710 -1.087 2.396", "Si -3.250 -1.574 1.985", "F -1.752 -0.903 -1.759", "F -2.139 0.408 0.073", "O 0.360 -2.688 -1.492", "O 2.421 -0.760 -1.784", "O 3.376 0.530 0.411", "O -0.450 2.407 -0.856", "O 0.268 0.637 -2.863", "O 1.777 2.720 0.677", "H -3.238 -2.223 0.660", "H -4.171 -0.420 2.021", "H -3.636 -2.557 3.022", "H -1.955 -0.264 -0.840", "H -0.422 -2.102 -1.557", "H 1.119 -2.072 -1.562", "H 3.177 -0.954 -2.357", "H 2.797 -0.309 -0.982", "H 3.248 -0.024 1.196", "H 2.782 1.313 0.551", "H -0.129 1.868 -1.619", "H -1.100 1.812 -0.429", "H -0.471 0.050 -2.598", "H 1.070 0.177 -2.523", "H 0.938 2.606 0.156", "H 1.490 2.874 1.589"], "saddle 1": ["F -2.029 -0.969 2.886", "Si -1.142 -0.114 1.880", "F -0.066 0.529 2.888", "F -0.194 -1.024 0.988", "O -1.825 1.165 1.206", "Si -3.208 1.647 0.395", "F -1.899 -1.428 -1.722", "F -2.702 -1.177 0.401", "O 0.159 -3.294 -1.665", "O 2.245 -1.425 -1.434", "O 3.037 -0.930 1.109", "O 0.555 2.382 -0.281", "O 0.204 0.349 -2.055", "O 2.711 1.766 1.264", "H -4.406 1.078 1.045", "H -3.123 1.272 -1.030", "H -3.220 3.121 0.519", "H -2.300 -1.311 -0.681", "H -0.604 -2.683 -1.697", "H 0.933 -2.698 -1.580", "H 3.034 -1.492 -1.992", "H 2.574 -1.266 -0.510", "H 2.371 -1.315 1.698", "H 2.919 0.052 1.197", "H -0.195 2.356 0.334", "H 0.381 1.640 -0.919", "H -0.589 -0.215 -1.941", "H 0.960 -0.255 -1.873", "H 3.474 2.233 0.890", "H 1.946 2.008 0.679"], "intermediate 1": ["F 1.250 2.126 0.120", "Si 1.556 0.786 1.149", "F 2.910 1.527 1.671", "F 1.843 -0.479 2.269", "O 1.613 -0.224 -0.137", "Si 2.008 -1.780 -0.512", "F 0.153 1.105 1.913", "F -1.094 -1.430 -1.708", "O -1.531 2.470 -0.537", "O -3.024 1.036 1.251", "O 1.594 1.744 -2.641", "O -0.288 -2.140 2.838", "O -0.961 0.794 -2.546", "O -2.105 -1.479 0.844", "H 1.983 -1.901 -1.987", "H 3.378 -2.081 -0.025", "H 1.060 -2.742 0.093", "H -1.018 -0.442 -2.076", "H -0.630 2.482 -0.166", "H -2.078 1.981 0.128", "H -2.710 0.102 1.118", "H -3.967 1.021 1.031", "H 1.618 1.867 -1.671", "H 2.270 1.072 -2.820", "H 0.514 -1.598 2.694", "H 0.014 -3.056 2.743", "H -0.015 1.052 -2.695", "H -1.259 1.412 -1.818", "H -1.418 -1.728 1.506", "H -1.665 -1.496 -0.031"], "saddle 2": ["F -2.114 2.066 -1.688", "Si -1.171 1.970 -0.291", "F -2.539 1.553 0.532", "F -1.052 3.583 -0.067", "O 0.157 1.507 -1.214", "Si 0.331 1.301 -2.846", "F -1.506 -0.752 -0.589", "F -0.295 1.559 1.099", "O 0.362 -2.118 -0.162", "O 2.599 1.152 0.047", "O -3.110 -1.364 1.500", "O -1.131 -0.205 3.073", "O 0.705 -2.117 2.482", "O 2.727 -1.311 -1.101", "H -0.532 0.216 -3.366", "H 1.750 0.932 -3.064", "H 0.050 2.556 -3.584", "H 1.218 -1.801 -0.574", "H -0.600 -1.368 -0.405", "H 0.521 -2.129 0.827", "H 3.184 1.825 -0.332", "H 1.704 1.360 -0.310", "H -3.109 -2.332 1.552", "H 1.586 -1.804 2.737", "H -0.859 0.493 2.446", "H -1.897 -0.634 2.623", "H 0.078 -1.401 2.772", "H -2.593 -1.153 0.689", "H 2.783 -0.396 -0.722", "H 2.753 -1.187 -2.062"], "intermediate 2": ["F -2.354 1.945 -1.701", "Si -2.336 1.010 -0.272", "F -3.654 0.088 -0.822", "F -3.400 2.101 0.481", "O -1.184 -0.119 -1.028", "Si -0.728 -0.121 -2.610", "F -1.009 1.956 0.320", "F -2.272 0.067 1.165", "O -0.021 -1.805 0.491", "O 2.931 -0.064 -1.368", "O 1.598 1.482 0.463", "O -1.127 0.631 3.524", "O 1.091 -0.460 2.342", "O 2.016 -2.559 -0.891", "H -1.883 -0.204 -3.538", "H 0.103 -1.336 -2.809", "H 0.097 1.059 -2.970", "H 0.770 -2.164 -0.053", "H -0.517 -1.118 -0.105", "H 0.404 -1.278 1.280", "H 2.738 0.255 -2.263", "H 2.428 0.536 -0.764", "H 0.639 1.682 0.337", "H 1.405 0.291 1.783", "H -1.638 0.469 2.699", "H -1.555 0.083 4.199", "H 0.355 -0.078 2.881", "H 2.018 2.330 0.675", "H 2.678 -3.010 -0.345", "H 2.408 -1.668 -1.104"], "saddle 3": ["F -0.174 -0.490 -3.498", "Si -0.405 -1.042 -1.927", "F -0.385 -2.663 -2.407", "F -2.081 -0.957 -2.084", "O -0.626 -1.645 -0.194", "Si -0.402 -3.227 0.316", "F -0.392 0.567 -1.314", "F 1.290 -1.092 -1.672", "O 2.518 -0.603 0.719", "O 0.869 0.772 2.468", "O 0.360 3.192 1.195", "O -1.420 -0.183 1.572", "O -2.076 2.063 0.178", "O 1.739 2.280 -1.044", "H 0.933 -3.720 -0.079", "H -0.493 -3.163 1.794", "H -1.465 -4.116 -0.201", "H -0.552 2.972 0.914", "H 2.063 -0.790 -0.130", "H 2.745 -1.474 1.077", "H -1.836 0.619 1.169", "H 1.484 0.300 1.855", "H 0.900 2.993 0.395", "H 0.766 1.675 2.082", "H -0.572 0.161 1.997", "H -1.014 -0.923 0.607", "H -1.643 1.632 -0.587", "H -2.935 2.380 -0.138", "H 1.048 1.616 -1.246", "H 1.755 2.865 -1.817"], "intermediate 3": ["F -0.984 -0.534 -3.371", "Si -0.778 -1.090 -1.804", "F -1.539 0.269 -1.136", "F 0.061 -2.469 -2.306", "O -0.473 -1.705 -0.064", "Si 0.177 -3.213 0.328", "F 0.728 -0.240 -1.696", "F -2.237 -1.925 -1.824", "O 2.768 -0.209 0.127", "O 1.386 1.050 2.184", "O 0.104 3.144 0.899", "O -0.897 -0.336 1.954", "O -2.375 1.759 0.947", "O 0.796 2.513 -1.718", "H -0.643 -4.294 -0.253", "H 1.585 -3.308 -0.108", "H 0.111 -3.266 1.806", "H -0.809 2.795 0.959", "H 2.053 -0.316 -0.534", "H 3.051 -1.112 0.338", "H -0.034 0.145 2.115", "H 1.931 0.612 1.489", "H 0.366 2.971 -0.036", "H 1.013 1.853 1.745", "H -1.542 0.381 1.754", "H -0.691 -1.066 0.777", "H -2.298 1.305 0.084", "H -3.306 2.008 1.044", "H 0.768 1.534 -1.748", "H 1.708 2.744 -1.951"], "saddle 4": ["F -1.727 -2.307 -2.743", "Si -1.535 -0.693 -2.374", "F -2.432 -0.181 -3.624", "F -1.238 0.910 -1.852", "O 0.232 -1.854 0.121", "Si -0.019 -3.484 0.100", "F -2.416 -0.903 -1.017", "F 0.049 -0.798 -2.745", "O 2.487 -0.241 -0.053", "O 1.792 1.092 2.325", "O 0.676 3.126 0.911", "O -0.623 -0.281 2.060", "O -1.826 1.832 0.699", "O 1.424 1.891 -1.462", "H 0.591 -3.998 -1.146", "H 0.628 -4.141 1.267", "H -1.466 -3.815 0.129", "H -0.258 2.827 0.934", "H 2.400 0.177 0.831", "H 1.751 -0.893 -0.073", "H -1.141 0.440 1.636", "H 2.271 1.365 3.122", "H 0.991 2.794 0.035", "H 1.444 1.924 1.906", "H 0.228 0.152 2.301", "H -0.154 -1.293 0.860", "H -1.778 1.532 -0.231", "H -2.736 2.139 0.832", "H 0.542 1.572 -1.723", "H 1.843 1.109 -1.025"], "the products' complex": ["F -1.436 0.825 -1.785", "Si -1.785 -0.756 -2.340", "F -2.788 -0.143 -3.460", "F -2.085 -2.321 -2.837", "O 0.500 -1.873 0.263", "Si 0.185 -3.485 0.127", "F -0.218 -0.913 -2.746", "F -2.422 -1.082 -0.879", "O 2.566 -0.081 -0.165", "O 1.915 1.295 2.204", "O 0.541 3.156 0.782", "O -0.386 -0.288 2.175", "O -1.854 1.664 0.829", "O 1.220 1.874 -1.590", "H -1.267 -3.768 0.249", "H 0.668 -3.907 -1.208", "H 0.900 -4.268 1.170", "H -0.359 2.783 0.893", "H 1.900 -0.802 -0.098", "H 2.501 0.372 0.704", "H 0.437 0.227 2.335", "H 2.429 1.647 2.946", "H 0.817 2.808 -0.101", "H 1.473 2.074 1.772", "H -0.992 0.364 1.754", "H 0.101 -1.323 1.003", "H -1.864 1.371 -0.104", "H -2.766 1.919 1.035", "H 0.346 1.487 -1.777", "H 1.722 1.145 -1.147"], "held point 1": ["F 0.667 2.038 -0.452", "Si -0.633 1.390 -1.090", "F -0.363 -0.157 -1.273", "F -0.725 1.987 -2.560", "O -1.939 1.704 -0.279", "Si -3.208 2.075 0.723", "F -0.735 -3.493 -0.627", "F 1.494 -2.975 -0.825", "O -0.142 -0.054 1.915", "O 3.349 0.593 -0.962", "O 2.311 -1.262 -2.709", "O -2.100 -1.815 0.998", "O -0.331 2.530 2.737", "O 2.231 -1.095 0.986", "H -3.058 3.476 1.167", "H -3.196 1.144 1.868", "H -4.447 1.911 -0.067", "H -2.795 -1.407 0.460", "H 0.706 -0.426 1.572", "H 0.310 -3.249 -0.726", "H 2.785 1.380 -1.004", "H 3.001 -0.009 -1.665", "H 2.003 -1.944 -2.063", "H 2.979 -1.708 -3.249", "H -1.632 -2.424 0.382", "H -0.853 -0.646 1.579", "H -0.045 3.092 2.003", "H -0.263 1.606 2.391", "H 1.969 -1.823 0.377", "H 2.659 -0.439 0.389"], "intermediate 4": ["F -0.199 3.371 -0.229", "Si 1.171 2.478 0.175", "F 2.569 1.539 0.421", "F 2.117 3.717 -0.324", "O 0.742 2.408 1.766", "Si 1.315 1.639 3.107", "F -1.352 -0.183 1.895", "F -1.428 1.009 -2.018", "O -0.570 -1.355 -2.966", "O -1.712 -2.797 -0.870", "O 1.547 -1.076 -1.183", "O 0.654 1.289 -0.931", "O 0.304 -2.169 1.015", "O -2.632 -0.351 -0.112", "H 1.536 0.194 2.871", "H 0.305 1.815 4.176", "H 2.591 2.257 3.549", "H -0.329 1.235 -1.429", "H -1.311 -2.443 -1.695", "H -0.942 -0.462 -2.769", "H -0.982 -2.766 -0.215", "H -1.923 -0.216 1.011", "H 0.918 -1.321 -1.900", "H 1.191 -1.522 -0.377", "H 1.113 0.367 -0.997", "H -0.590 -1.456 -3.929", "H 0.745 -2.685 1.706", "H -0.192 -1.458 1.478", "H -2.424 -1.279 -0.404", "H -2.233 0.222 -0.821"], "saddle 5": ["F -0.782 2.854 0.483", "Si 0.752 2.293 0.708", "F 0.683 2.870 2.286", "F 1.683 3.491 0.114", "O 1.760 1.051 1.151", "Si 2.490 0.533 2.528", "F -1.056 0.287 1.664", "F -1.566 1.222 -2.097", "O -0.825 -1.151 -2.966", "O -1.987 -2.464 -0.800", "O 1.382 -0.962 -1.288", "O 0.539 1.450 -0.862", "O 0.168 -2.007 0.962", "O -2.637 0.062 -0.073", "H 3.402 1.569 3.075", "H 3.288 -0.666 2.173", "H 1.500 0.162 3.567", "H -0.364 1.442 -1.374", "H -1.595 -2.155 -1.648", "H -1.146 -0.231 -2.770", "H -1.227 -2.495 -0.180", "H -1.809 0.215 0.856", "H 0.707 -1.163 -1.976", "H 1.059 -1.425 -0.480", "H 0.960 0.530 -0.982", "H -0.899 -1.273 -3.924", "H 0.549 -2.519 1.691", "H -0.208 -1.188 1.361", "H -2.536 -0.898 -0.328", "H -2.285 0.564 -0.870"], "intermediate 5": ["F -3.204 1.952 0.045", "Si -1.971 1.334 -0.923", "F -3.011 0.417 -1.882", "F -2.095 2.622 -2.005", "O -1.768 -0.050 0.183", "Si -2.276 -0.131 1.759", "F -0.767 2.187 -0.067", "F -1.392 -2.239 -0.773", "O 3.738 0.349 -2.808", "O -0.565 0.655 -1.977", "O 1.338 1.305 1.380", "O 1.692 -0.056 -0.985", "O 1.417 -1.239 2.493", "O 1.255 -2.524 0.051", "H -1.820 1.044 2.536", "H -3.751 -0.249 1.860", "H -1.669 -1.357 2.331", "H -1.550 -1.303 -0.402", "H 3.044 0.189 -2.128", "H 4.544 -0.033 -2.431", "H -0.829 -0.022 -2.620", "H 0.327 0.362 -1.559", "H 0.534 1.706 0.985", "H 1.866 2.040 1.726", "H 1.757 0.465 -0.150", "H 1.596 -0.998 -0.678", "H 0.657 -1.383 3.076", "H 1.331 -0.307 2.186", "H 0.310 -2.570 -0.197", "H 1.259 -2.164 0.971"], "saddle 6": ["F -0.601 2.444 -0.125", "Si 0.504 1.936 0.987", "F 1.813 0.955 1.157", "F 1.526 3.173 0.495", "O 0.098 2.542 2.463", "Si 0.525 3.823 3.401", "F -0.463 0.518 1.146", "F -1.284 0.063 -2.793", "O -0.287 -2.496 -2.852", "O -1.658 -2.912 -0.447", "O 1.858 -1.925 -1.123", "O 1.228 0.768 -1.690", "O 0.387 -2.104 1.263", "O -2.271 -0.345 -0.693", "H 1.983 3.812 3.679", "H -0.217 3.706 4.678", "H 0.168 5.105 2.743", "H 0.368 0.623 -2.128", "H -1.187 -2.955 -1.309", "H -0.638 -1.596 -3.027", "H -0.944 -2.788 0.217", "H -1.691 0.076 -0.019", "H 1.188 -2.233 -1.770", "H 1.430 -2.056 -0.250", "H 1.520 -0.140 -1.452", "H -0.299 -2.962 -3.702", "H 0.685 -2.431 2.125", "H 0.159 -1.162 1.393", "H -2.136 -1.334 -0.559", "H -1.765 -0.103 -1.807"], "intermediate 6": ["F 0.271 -3.017 -2.509", "Si 0.190 -1.704 -1.527", "F 1.484 -2.382 -0.620", "F -1.077 -1.098 -2.506", "O -0.785 -1.753 -0.186", "Si -2.325 -1.271 0.144", "F -0.918 1.281 2.706", "F 0.334 2.320 1.036", "O 2.350 -1.195 1.668", "O 0.225 -1.112 3.359", "O 0.214 1.778 -3.161", "O 2.169 0.854 0.191", "O -1.245 2.766 -1.080", "O 1.137 -0.361 -1.830", "H -2.562 -1.527 1.584", "H -3.314 -2.043 -0.649", "H -2.513 0.176 -0.125", "H -0.367 1.744 1.970", "H 1.599 -1.184 2.317", "H 2.055 -1.795 0.950", "H -0.215 -0.254 3.176", "H 0.472 -1.075 4.295", "H 1.798 0.396 -0.646", "H -0.389 1.596 -3.897", "H 1.429 1.468 0.544", "H 2.283 0.078 0.876", "H -0.676 2.616 -0.287", "H -2.002 2.173 -0.949", "H 0.736 0.356 -2.394", "H -0.357 2.169 -2.450"]}, "run_times": ["search by a learned potential (OrbMol-v2) plus a model of solvation (30 atoms): 716 s on 32 vCPUs (AMD EPYC).", "convergence of saddles, with the descents to their ends, by B3LYP-D4 in C-PCM water, in PySCF, 13 runs (30 atoms): 348 to 1,526 s each on 16 vCPUs (AMD EPYC, Intel Xeon).", "relaxation of the lowest candidates by B3LYP-D4 in C-PCM water, in PySCF, 12 runs (30 atoms): 76 to 683 s each on 16 vCPUs (AMD EPYC, Intel Xeon).", "vibrations by B3LYP-D4 in C-PCM water, in PySCF, 17 runs (30 atoms): 613 to 1,216 s each on 32 vCPUs (AMD EPYC, Intel Xeon).", "def2-TZVPD single points in PySCF, in four functionals in SMD water, and in ωB97M-V also in C-PCM and a vacuum, 19 runs (30 atoms): 676 to 1,425 s each on 8 vCPUs (AMD EPYC, Intel Xeon).", "search by a learned potential (OrbMol-v2) plus a model of solvation, 4 runs (2 to 9 atoms): 11 to 175 s each on 4 vCPUs (AMD EPYC, Intel Xeon).", "relaxation of the lowest candidates by B3LYP-D4 in C-PCM water, in PySCF, 5 runs (2 to 21 atoms): 12 to 281 s each on 4 vCPUs (AMD EPYC, Intel Xeon).", "vibrations by B3LYP-D4 in C-PCM water, in PySCF, 4 runs (2 to 9 atoms): 7 to 130 s each on 4 vCPUs (AMD EPYC).", "search by a learned potential (OrbMol-v2) plus a model of solvation (21 atoms): 1,103 s on 16 vCPUs (AMD EPYC).", "vibrations by B3LYP-D4 in C-PCM water, in PySCF (21 atoms): 340 s on 16 vCPUs (AMD EPYC).", "def2-TZVPD single points in PySCF, in four functionals in SMD water, and in ωB97M-V also in C-PCM and a vacuum, 5 runs (2 to 21 atoms): 11 to 374 s each on 4 vCPUs (AMD EPYC, Intel Xeon)."]}